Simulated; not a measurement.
{"formula": "RbLiNpBr6", "space_group": "P-31c", "property": "effective masses", "method": {"name": "r²SCAN+rVV10 without spin–orbit coupling or phonons, as the bare bands' conductivity masses, averaged over each edge's carriers at 300 K", "program": "The DFT code and BoltzTraP2 26.3.1"}, "notes": ["A carrier's mass is the harmonic mean over directions.", "The distance to the next band is the least at one k-point, among the states within 0.1 eV of the edge.", "The masses are averaged over magnetic domains.", "The moments are held in their order, which a real crystal may have lost at 300 K. Another order, even of nearly the same energy, can halve or double a heavy mass.", "Values are capped at 50 mₑ. A heavier mass is only rough, and the interpolation's noise can make it far too light.", "In reality an actinide's 5f bands are much changed by spin–orbit coupling and by correlation, which are left out, so the figures for any edge that is made of them are only a rough guide.", "The remaining notes are on the crystal's structure and ground state.", "A partly filled 5f shell has several states in r²SCAN, and a calculation can end in one that is up to 0.1 eV per atom above the lowest, with another gap and another ranking of the magnetic orders.", "The ground state's moments on neptunium are the spins alone, without the orbital moments that spin–orbit coupling brings. The real moments on neptunium, and their order, may be quite different, or they may vanish.", "r²SCAN puts the filled 5f levels of neptunium too high and the empty ones too low, so the real gap may be much wider than r²SCAN's, as it was by 1.5 to 2 eV in our tests of three dioxides.", "With spin–orbit coupling a gap in r²SCAN+rVV10 is usually too narrow, so it needn't be nearer the real one than the gap without.", "r²SCAN+rVV10 can choose the wrong magnetic order, or give one to a crystal that really has none."], "caution": "Some of these results are doubtful; see the notes after them.", "values": {"electron_mass_mₑ": 46, "electron_masses_by_direction_mₑ": {"in the ab plane": 34, "along c": "over 50"}, "electron_density_of_states_mass_mₑ": 18, "effective_density_of_conduction_states_at_300_K_per_cm3": 1.9e+21, "distance_to_the_next_conduction_band_of_its_spin_eV": 0.0, "hole_mass_mₑ": "over 50", "hole_masses_by_direction_mₑ": {"in the ab plane": "over 50", "along c": "over 50"}, "hole_density_of_states_mass_mₑ": 20, "effective_density_of_valence_states_at_300_K_per_cm3": 2.2e+21, "distance_to_the_next_valence_band_of_its_spin_eV": 0.0}, "structure": {"cell": {"a": 7.074, "c": 14.901}, "sites": [["Rb", "2b", 0, 0, 0], ["Li", "2c", "1/3", "2/3", 0.25], ["Np", "2d", "2/3", "1/3", 0.25], ["Br", "12i", -0.003, 0.3656, 0.6434]], "relaxed_in": "r²SCAN+rVV10", "starting_structure": "a calculated one from the Alexandria database"}, "ground_state": {"method": "r²SCAN+rVV10", "program": "dft", "energy_above_hull_meV_per_atom": 34, "magnetic_order": "antiferromagnetic", "kind_of_order_is_decided_in_this_method": false}, "notes_on_the_results": {"notes": ["Electrons: 34.5 mₑ in the ab plane and 150 along c, with a harmonic mean of 46.5. Their density-of-states mass, with all bands and valleys, is 17.7 mₑ. At the edge's own wavevector, the next band of its spin lies 0.01 eV higher. Among the states within 0.1 eV of the edge, that vertical distance falls to zero.", "Holes: 84 mₑ in the ab plane and 140 along c, with a harmonic mean of 96. Their density-of-states mass, with all bands and valleys, is 20.0 mₑ. At the edge's own wavevector, the next band of its spin lies 0.01 eV lower. Among the states within 0.1 eV of the edge, that vertical distance falls to zero.", "The gap of these bands, 1.75 eV, is well under HSE06's, 3.25, so their edges may be other states than the real ones, or have other shapes.", "The magnetic cell is twice as large as the crystal's primitive cell. That folds the bands, so the next band can be the same one, brought from another wavevector.", "The interpolation failed our checks on a uniform k-mesh of 48 points, so these masses are from one of 120, with any finer points near the band edges.", "A check of the slopes at some points suggests that the interpolation makes the holes about 9% too heavy.", "The remaining notes are on the crystal's structure and ground state.", "The magnetic order is undecided, since the states that were compared may fill their orbitals differently.", "The ground state's band edges weren't searched for again with spin–orbit coupling, so its gap with that may be too wide."], "on_the_method": {"known_error": "We have no test on magnets or on bands as narrow as its electrons' and holes', whose masses depend strongly on the functional, and whose real carriers often hop as small polarons."}}, "run_times": {"this_property": ["r²SCAN+rVV10 single point with band energies, 14 runs (36 atoms, 32 k-points, spin-polarised): from 10 min (bands at 1 k-point) to 31 min (bands at 171 k-points) on 16 vCPUs, summing to 5.1 h.", "BoltzTraP2, band interpolation and Boltzmann transport, 2 runs (36 atoms, 28 bands): 3 s (364 irreducible k-points) and 4 s (53 irreducible k-points) on 4 vCPUs.", "Together these used 82 vCPU-hours."]}}